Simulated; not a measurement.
{"formula": "C", "crystal": "diamond", "space_group": "Fd-3m", "property": "how much a point defect lowers the lattice thermal conductivity", "of": {"defect": "Ni between the atoms", "charge": 0, "unpaired_electrons": 0, "masses_amu": {"Ni": 58.7}, "1e20_per_cm3_as_percent_of_the_atoms": 0.056}, "series": ["Defects between the atoms in diamond, at a charge of 0, as scatterers of heat", "Ni between the atoms in diamond, at each charge, as a scatterer of heat", "Ni between the atoms in different crystals, at a charge of 0, as a scatterer of heat"], "method": {"programs": "VASP 6.6.1 for the forces, phono3py 4.13 for three-phonon scattering and the Boltzmann equation, FourPhonon 1.3 for four-phonon scattering, and our own scripts for the sum over the three lowest branches, isotope scattering (by Tamura's formula), relaxations, force constants and T-matrix", "steps": ["The defect's spin and starting structure were taken from a separate search of ours in VASP, among several structures. By that search's energies in r²SCAN, set against HSE06's band edges, this is its stable charge for Fermi levels from 0.76 to 5.3 eV above the valence-band top, in a gap of 5.3 eV.", "It was relaxed in r²SCAN in supercells of 64 and 216 sites, and from r²SCAN's structure in HSE06 and in PBEsol in 64, each at that method's own lattice constants. Since one k-point can distort a defect in the small supercell, r²SCAN relaxed it there with 4 symmetric ones, and the force that one alone then leaves was taken out of the other two methods' relaxations. Its distances and stretching constants are given for the large supercell in r²SCAN, and for the small one in the other two.", "In each of those, force constants were calculated for the guest and its first neighbours, and for any far-moved or spin-bearing atoms and their neighbours, by moves of ±0.02 Å, with symmetry used for equivalent atoms. In r²SCAN's small supercell that was done for the nearest 15 atoms, out to about the second neighbours, and every method takes the outer ones' part from there. HSE06 and PBEsol take the change from the small supercell to the large one from r²SCAN. Further out, to about 7 Å, the change in the force constants comes from the defect's strain and the pure crystal's third-order constants.", "Each phonon's rate of scattering is the T-matrix's, which holds to all orders for one defect in an endless crystal (after Mingo and others, 2010). It's averaged over the defect's orientations, multiplied by the concentration, and added to the phonon's other rates. A rate that is given for a frequency is a weighted mean over the phonons within about 12% of it, each scaled to it as the fourth power (or within about 20% and as the square, for the pure crystal's). So near a sharp resonance it can be far from the rate at that very frequency. Mass and bonds interfere, so their separate parts don't add up to the whole. A resonance here is a frequency at which one scattering channel's phase shift rises through an odd multiple of π/2, where that channel scatters as strongly as it can. It may be sharp or very broad, and is counted only if the shift goes on by at least 0.1π before it falls back. The shifts are found with the crystal's spectrum smoothed over about 0.2% of its highest frequency, so a resonance that needs a sharper feature of that spectrum, such as a flat band's edge, isn't counted. In 200 tests on coarser grids of frequencies and wavevectors, 96% gave the same result within 3%. In the others the lowest resonance moved by up to 60%, or was found on only one grid.", "The pure crystal was relaxed in each method, at 0 K and with no thermal expansion. HSE06's was relaxed in r²SCAN with the hybrid's change in the forces and stress added, as found in a supercell of 64 atoms.", "Its harmonic force constants come from moving each atom by ±0.02 Å, in r²SCAN in a supercell of 216 atoms. HSE06's and PBEsol's are those, plus the method's own difference from r²SCAN in 64 atoms. Each supercell has one k-point, away from Γ, and a cutoff of 420 eV.", "Its third- and fourth-order constants were fitted to the forces in small, randomly shaken supercells, in r²SCAN and in PBEsol. HSE06 has no fit of its own. It takes r²SCAN's, with the third order multiplied by 1.06, the ratio of the two methods' cubic forces in one shaken supercell.", "The conductivity is the lattice's alone, with three-phonon, four-phonon and natural isotope scattering, and is a mean over directions unless one is named. Relaxation times were summed over a mesh of 29,791 wavevectors, except in the three lowest branches, which our own script summed over 6,000 distinct ones that crowd towards Γ. There the three- and four-phonon rates are interpolated, with the three-phonon ones near Γ calculated on meshes two and four times as fine. For longer waves than were calculated, both are taken to fall as the square of the frequency. What the full solution of the Boltzmann equation adds to the relaxation times' result was taken from a mesh of 9,261 wavevectors, and the tunnelling between branches was added."], "known_error": "This method missed our pass mark against measurements at 300 K. For 11 impurities that give few free carriers, r²SCAN's added thermal resistivity is typically off by a factor of 1.6, either way, where the mark was 1.5. The worst three are off by 2.5 to 3, and the conductivity itself typically by 22%. Of 21 pairs of their samples that differ clearly, 15 are in the right order. A twelfth impurity gave no result. No interstitial is in that check. The change in the force constants is cut off beyond the nearest atoms, in every method alike. Against r²SCAN's own forces for a frozen sound wave, on ten dopants, that put the bonds' part of the scattering off by about 10% in the middle of the acoustic band, and by a typical factor of 1.5 (2.7 at worst) at the lowest frequencies tested, either way. Against published calculations of 12 defects, r²SCAN's added resistivity is within 40% for nine. For three shallow dopants it's about two to four times smaller than theirs, which we haven't explained."}, "results": {"r²SCAN": {"mean_conductivity_at_300_K_W_per_m_K": {"pure": 2250, "1e17 per cm³": 2220, "1e18 per cm³": 2050, "1e19 per cm³": 1280, "1e20 per cm³": 362, "1e21 per cm³": 86.7}, "defects_per_cm3_that_lower_it_by": {"a tenth": 1.1e+18, "half": 1.4e+19}, "with_1e20_defects_per_cm3": {"fall_at_300_K_percent": 84, "added_thermal_resistivity_at_300_K_m_K_per_kW": 2.3, "conductivity_at_300_K_with_part_of_the_scattering_W_per_m_K": {"the change of the bonds alone, as if the guest had no mass": 375}, "other_conductivities_W_per_m_K": {"at 200 K": {"pure": 4770, "with_defects": 466}, "at 400 K": {"pure": 1540, "with_defects": 350}, "at 600 K": {"pure": 964, "with_defects": 330}, "with boundaries that limit free paths to 20 nm, at 300 K": {"pure": 77.9, "with_defects": 58.0}, "with boundaries that limit free paths to 100 nm, at 300 K": {"pure": 314, "with_defects": 141}, "with boundaries that limit free paths to 1000 nm, at 300 K": {"pure": 1220, "with_defects": 234}}, "below_which_half_of_the_heat_is_carried_by_relaxation_times_at_300_K": {"frequency_THz": {"pure": 14}, "free_path_nm": {"pure": 500}}, "mean_scattering_rates_of_phonons_at_300_K_per_ns": {"4 THz": {"by_the_defects": 36, "by_their_bonds_alone": 8.6, "in_the_pure_crystal": 4.3}, "6 THz": {"by_the_defects": 380, "by_their_bonds_alone": 110, "in_the_pure_crystal": 8.7}, "8 THz": {"by_the_defects": 70, "by_their_bonds_alone": 640, "in_the_pure_crystal": 13}, "12 THz": {"by_the_defects": 83, "by_their_bonds_alone": 250, "in_the_pure_crystal": 19}, "16 THz": {"by_the_defects": 160, "by_their_bonds_alone": 160, "in_the_pure_crystal": 21}, "24 THz": {"by_the_defects": 170, "by_their_bonds_alone": 170, "in_the_pure_crystal": 40}}}, "lowest_resonance": {"frequency_THz": 3.0}, "the_guest's_neighbours": [{"to": "3 C", "distance_Å": 1.73, "stretching_constant_eV_per_Å2": 24.2}, {"to": "3 C", "distance_Å": 1.76, "stretching_constant_eV_per_Å2": 21.3}], "principal_stiffnesses_against_moving_that_atom_alone_eV_per_Å2": {"Ni": [8.1, 53.4, 53.4]}}, "HSE06": {"mean_conductivity_at_300_K_W_per_m_K": {"pure": 2510, "1e17 per cm³": 2480, "1e18 per cm³": 2270, "1e19 per cm³": 1410, "1e20 per cm³": 387, "1e21 per cm³": 86.0}, "defects_per_cm3_that_lower_it_by": {"a tenth": 1e+18, "half": 1.3e+19}, "with_1e20_defects_per_cm3": {"fall_at_300_K_percent": 85, "added_thermal_resistivity_at_300_K_m_K_per_kW": 2.2, "conductivity_at_300_K_with_part_of_the_scattering_W_per_m_K": {"the change of the bonds alone, as if the guest had no mass": 405}, "other_conductivities_W_per_m_K": {"at 200 K": {"pure": 5440, "with_defects": 467}, "at 400 K": {"pure": 1700, "with_defects": 380}, "at 600 K": {"pure": 1060, "with_defects": 361}, "with boundaries that limit free paths to 20 nm, at 300 K": {"pure": 79.3, "with_defects": 59.6}, "with boundaries that limit free paths to 100 nm, at 300 K": {"pure": 323, "with_defects": 147}, "with boundaries that limit free paths to 1000 nm, at 300 K": {"pure": 1300, "with_defects": 249}}, "below_which_half_of_the_heat_is_carried_by_relaxation_times_at_300_K": {"frequency_THz": {"pure": 14}, "free_path_nm": {"pure": 580}}, "mean_scattering_rates_of_phonons_at_300_K_per_ns": {"4 THz": {"by_the_defects": 43, "by_their_bonds_alone": 9.7, "in_the_pure_crystal": 3.3}, "6 THz": {"by_the_defects": 310, "by_their_bonds_alone": 140, "in_the_pure_crystal": 6.9}, "8 THz": {"by_the_defects": 67, "by_their_bonds_alone": 720, "in_the_pure_crystal": 11}, "12 THz": {"by_the_defects": 80, "by_their_bonds_alone": 150, "in_the_pure_crystal": 17}, "16 THz": {"by_the_defects": 160, "by_their_bonds_alone": 150, "in_the_pure_crystal": 19}, "24 THz": {"by_the_defects": 170, "by_their_bonds_alone": 170, "in_the_pure_crystal": 38}}}, "lowest_resonance": {"frequency_THz": 1.7}, "the_guest's_neighbours": [{"to": "3 C", "distance_Å": 1.71, "stretching_constant_eV_per_Å2": 26.4}, {"to": "3 C", "distance_Å": 1.74, "stretching_constant_eV_per_Å2": 23.4}], "principal_stiffnesses_against_moving_that_atom_alone_eV_per_Å2": {"Ni": [5.6, 56.5, 56.5]}}, "PBEsol": {"mean_conductivity_at_300_K_W_per_m_K": {"pure": 2220, "1e17 per cm³": 2190, "1e18 per cm³": 2010, "1e19 per cm³": 1280, "1e20 per cm³": 365, "1e21 per cm³": 83.3}, "defects_per_cm3_that_lower_it_by": {"a tenth": 1.1e+18, "half": 1.4e+19}, "with_1e20_defects_per_cm3": {"fall_at_300_K_percent": 84, "added_thermal_resistivity_at_300_K_m_K_per_kW": 2.3, "conductivity_at_300_K_with_part_of_the_scattering_W_per_m_K": {"the change of the bonds alone, as if the guest had no mass": 371}, "other_conductivities_W_per_m_K": {"at 200 K": {"pure": 4770, "with_defects": 460}, "at 400 K": {"pure": 1510, "with_defects": 351}, "at 600 K": {"pure": 934, "with_defects": 329}, "with boundaries that limit free paths to 20 nm, at 300 K": {"pure": 79.5, "with_defects": 59.3}, "with boundaries that limit free paths to 100 nm, at 300 K": {"pure": 319, "with_defects": 143}, "with boundaries that limit free paths to 1000 nm, at 300 K": {"pure": 1210, "with_defects": 238}}, "below_which_half_of_the_heat_is_carried_by_relaxation_times_at_300_K": {"frequency_THz": {"pure": 14}, "free_path_nm": {"pure": 490}}, "mean_scattering_rates_of_phonons_at_300_K_per_ns": {"4 THz": {"by_the_defects": 210, "by_their_bonds_alone": 14, "in_the_pure_crystal": 4.1}, "6 THz": {"by_the_defects": 140, "by_their_bonds_alone": 270, "in_the_pure_crystal": 8.2}, "8 THz": {"by_the_defects": 56, "by_their_bonds_alone": 570, "in_the_pure_crystal": 13}, "12 THz": {"by_the_defects": 88, "by_their_bonds_alone": 200, "in_the_pure_crystal": 19}, "16 THz": {"by_the_defects": 170, "by_their_bonds_alone": 150, "in_the_pure_crystal": 22}, "24 THz": {"by_the_defects": 170, "by_their_bonds_alone": 150, "in_the_pure_crystal": 42}}}, "lowest_resonance": {"frequency_THz": 3.7}, "the_guest's_neighbours": [{"to": "3 C", "distance_Å": 1.72, "stretching_constant_eV_per_Å2": 26.3}, {"to": "3 C", "distance_Å": 1.77, "stretching_constant_eV_per_Å2": 20.9}], "principal_stiffnesses_against_moving_that_atom_alone_eV_per_Å2": {"Ni": [10.8, 52.5, 52.5]}}}, "agreement": "At 300 K, 1e20 of these defects per cm³ lower the mean conductivity by 84% in r²SCAN, 85% in HSE06 and 84% in PBEsol. So the methods agree closely on the added resistivity, whose largest value is 1.06 times the smallest. The lowest resonance is at 3.0 THz in r²SCAN, 1.7 THz in HSE06 and 3.7 THz in PBEsol.", "structure": {"host": {"cell_in_Å": {"r²SCAN": {"a": 3.561}, "HSE06": {"a": 3.543}, "PBEsol": {"a": 3.555}}, "sites_in_r²SCAN": [["C", "8a", 0.125, 0.125, 0.125]], "origin_choice": 2, "starting_structure": "a measured one from the Crystallography Open Database"}, "the_guest's_place_in_r²SCAN_as_fractions_of_the_cell": [0.976, 0.274, 0.774], "nearby_atoms_in_r²SCAN_in_Å_from_the_guest_with_x_along_a_and_y_in_the_plane_of_a_and_b": [["Ni", 0.0, 0.0, 0.0], ["C", 0.46, -0.75, 1.49], ["C", 0.75, 1.49, -0.46], ["C", -1.49, -0.46, -0.75], ["C", 1.65, 0.55, 0.28], ["C", -0.28, -1.65, 0.55], ["C", -0.55, 0.28, -1.65], ["C", -1.24, 1.24, 1.24], ["C", -0.38, 0.31, 2.22], ["C", -0.31, 2.22, 0.38], ["C", -2.22, 0.38, 0.31], ["C", 1.41, -1.41, -1.41], ["C", 0.56, -2.37, -0.49], ["C", 2.37, -0.49, -0.56], ["C", 0.49, -0.56, -2.37]]}, "notes": {"on all the methods": ["These values are for this defect alone, spread at random, with no clusters or precipitates. The higher concentrations may be far more than the crystal can dissolve.", "Spin–orbit coupling is left out.", "In r²SCAN, the added resistivity at 1e20 per cm³ changes by 1% without the finest mesh of wavevectors, by relaxation times, and by under 0.1% if the second neighbours' own force constants come from the strain alone.", "In the small supercell, one k-point leaves a force of up to 0.12 eV/Å in r²SCAN on the structure that was relaxed with several. So the defect feels its periodic images strongly there, and the other methods' differences from r²SCAN are less sure.", "The pure crystal's own force constants and scattering rates were calculated once beforehand, in 65 core-hours, which the runs below leave out."], "on HSE06": ["The guest is held so loosely that it would move by 0.18 Å (root mean square) along its softest direction at 300 K, against 0.03 Å in the pure crystal. Harmonic force constants describe that poorly, so these values are rough."]}, "run_times": ["r²SCAN relaxation in VASP (65 atoms): 345 s on 32 vCPUs (AMD EPYC).", "r²SCAN relaxation in VASP, 3 runs (65 to 217 atoms): 117 to 1,635 s each on 16 vCPUs (AMD EPYC).", "r²SCAN force constants in VASP, 3 runs (65 to 217 atoms): 881 to 1,870 s each on 16 vCPUs (AMD EPYC).", "the change in the force constants, and the supercell's stability, 4 runs: 1 to 2 s each on 4 vCPUs (AMD EPYC, Intel Xeon).", "the T-matrix, and the Boltzmann equation in phono3py, 3 runs: 393 to 419 s each on 16 vCPUs (AMD EPYC).", "the scattering's phase shifts, for any resonances, 3 runs: 49 to 74 s each on 16 vCPUs (AMD EPYC, Intel Xeon).", "HSE06 relaxation in VASP (65 atoms): 193 s on 16 vCPUs (Intel Xeon).", "HSE06 force constants in VASP (65 atoms): 1,536 s on 16 vCPUs (AMD EPYC).", "PBEsol relaxation in VASP (65 atoms): 42 s on 16 vCPUs (AMD EPYC).", "PBEsol force constants in VASP (65 atoms): 174 s on 16 vCPUs (AMD EPYC)."]}